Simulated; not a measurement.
{"capacitor": "A film of polar (Pca2₁) Hf₀.₅Zr₀.₅O₂ (111), 6 cation planes thick, at the polar bulk's lattice, between Ru(0001) electrodes, with Ga in place of all the outermost cations and 1/2 O removed for each outermost cation at the top face", "model": "It's a periodic stack at 0 K, which starts as one domain with abrupt, coherent interfaces, though the search may move their outermost anions. One slab of the electrode joins the film's top to the next image's bottom, which shorts the capacitor. The cell's area is 45.3 Å², each plane has 4 of the film's cations, and the electrodes are strained onto it. The alloy is one ordered arrangement, with the same composition in every layer, so its gap can differ from a random alloy's. Unless a change is named, the film starts stoichiometric, with each face ending in a whole plane of O, one for each outermost cation. Its polar axis is at about 55° to its normal. Polarisation is counted from the cubic fluorite's, with every O kept between its two planes of cations.", "method": "Plane-wave PAW DFT in VASP 6.6.1 at 520 eV, with 4 irreducible k-points, Gaussian smearing of 0.15 eV and no spin. For each face the learned potential PET-MAD proposed structures, from a basin-hopping search of the registry and the outermost atoms' places, at one orientation of the electrode. Where it found several low ones, they were ranked by three DFT steps each, in a film of 4 cation planes whose middle was held as in the bulk. The whole stack's atoms and its third cell vector were then relaxed in r²SCAN+rVV10, with PET-MAD proposing the steps. Every other method is a single point on that structure. A barrier is the distance from the Fermi level to the film's band edge, extrapolated to its outermost cations along the straight line of the electrostatic potential at its middle's atoms, whose slope is the field. In a polar (001) fluorite that line is fitted with a tail from each face, which falls to 31% a plane, so its field is the one that the middle would have without the faces' distortions. r²SCAN+rVV10's edges are those of a crystal that repeats the film's middle, on a Γ-centred mesh and without spin–orbit coupling. Each other method's edges are those, moved by its difference from r²SCAN+rVV10 in the bulk. r²SCAN+rVV10, PBEsol, LDA and RPBE, whose gaps are too small, are each self-consistent in the whole stack. The values with HSE06's edges keep r²SCAN+rVV10's potential and Fermi level in the stack. The polarisation is the Berry phase of the crystal that repeats the middle, and the displacement field adds the electrons' response to the film's field, by PBEsol's optical permittivity. A layer's offset is null where it lacks a fifth or more of the bulk's anions. A contact is a pair within 1.2 times the sum of its covalent radii, and isn't a bond where anions lie between two metals.", "known_errors": "These ideal interfaces miss our marks against measured ones, which are rough, oxidised and full of defects. Our 52 barriers with HSE06's edges are a mean of 0.6 eV (28%) off, counting three that we couldn't calculate as wholly wrong, and their changes between electrodes 0.47 eV (94%), with 71% of signs right. In GaN the Fermi level always came out too near the valence band, by up to 1.2 eV. In our own tests, HSE06 in the whole stack differed from its edges alone by a mean of 0.15 eV, and by up to 0.7 (25%). An electrode twice as thick moved two stacks' barriers by up to 0.07 eV (3%), and Quantum ESPRESSO matched VASP's PBEsol barriers to a mean of 0.01 eV (under 1%). The barriers' changes on switching also miss our mark. Eight are a mean of 0.7 eV (130%) from measured ones, which is worse than guessing no change. SrRuO₃'s screening length on BaTiO₃ is 2.1 and 3.4 times two measured ones. An electrode twice as thick moved two stacks' changes by 0.05 eV (14 and 10%). The four built-in voltages that we checked against measurements were a mean of 1.3 V (about 190%) off, and two had the wrong sign. These energies have no measured values to be checked against. Faces of nearly the same energy can have very different barriers, and the search can miss a lower one. Between HfO₂, Hf₀.₅Zr₀.₅O₂ and ZrO₂ on one electrode, beyond the usual shift between those films, 30% of the barriers differed by over 0.25 eV (14% of their mean), and the worst by 2.5 eV, which can reverse the change on switching. So such a difference may come from the face that was found, and not from the film or electrode.", "the_film's_bulk": {"lattice": "stress-free", "atoms_in_its_cell": 12, "that_cell's_r²SCAN+rVV10_edges_A": [5.245, 5.035, 5.057], "angles_deg": [90.0, 90.0, 90.0], "gaps_eV": {"r²SCAN+rVV10": 4.59, "PBEsol": 4.03, "LDA": 3.97, "RPBE": 4.14, "TASK": 5.33, "HSE06": 5.75}, "the_polar_phase's_r²SCAN+rVV10_polarisation_across_the_film_uC_per_cm2": 31.9, "its_PBEsol_optical_permittivity": 5.31}, "the_electrodes": {"crystal": "hcp Ru", "face": "Ru(0001)", "r²SCAN+rVV10_bulk_a_b_c_A": [2.699, 2.699, 4.255], "principal_strains_to_fit_the_film_percent": [2.6, -0.1], "atomic_planes": 6, "atoms_in_its_first_plane": {"Ru": 7}}, "on_switching": {"about": "Each polarity has its own lowest interfaces, so these include any change in their bonding or registry, which a real electrode may not follow. The effective screening length is ε₀ times the barrier's change over the displacement field's, and is negative where that bonding outweighs the imperfect screening.", "the_bottom_electrode": {"electron_barrier_with_the_polarisation_pointing_away_less_towards_it_eV": {"the_methods_agree_in_sign": "yes", "PBEsol_on_a_finer_k-mesh": -0.13}}, "the_top_electrode": {"electron_barrier_with_the_polarisation_pointing_away_less_towards_it_eV": {"the_methods_agree_in_sign": "yes", "PBEsol_on_a_finer_k-mesh": -0.47}}, "built-in_voltage_as_the_top's_electron_barrier_less_the_bottom's_interpolated_to_no_displacement_field_V": {"the_methods_agree_in_sign": "yes"}, "mean_of_the_two_electron_barriers_upwards_less_downwards_eV": {"r²SCAN+rVV10": 0.16, "PBEsol": 0.15, "LDA": 0.15, "RPBE": 0.16, "the_methods_agree_in_sign": "yes"}, "energy_polarised_upwards_less_downwards_J_per_m2": {"r²SCAN+rVV10": -0.71, "PBEsol": -0.64, "LDA": -0.64, "RPBE": -0.57, "the_methods_agree_in_sign": "yes", "PBEsol_on_a_finer_k-mesh": -0.63}, "r²SCAN+rVV10_voltage_on_the_top_electrode_that_would_make_both_equally_stable_to_first_order_V": 1.0}, "what_the_change_does": {"about": "These are against the same capacitor with no change. The changed face was searched afresh, so they include any change in its reconstruction or registry, which can outweigh a small change's own effect.", "without_the_change": "It stays polar, with 109% of the bulk's polarisation across its middle.", "polarised_upwards": {"outcome": "It stays polar, with 124% of the bulk's polarisation across its middle.", "shift_of_the_top's_electron_barrier_eV": {"the_methods_agree_in_sign": "yes"}}, "polarised_downwards": {"outcome": "It stays polar, with 91% of the bulk's polarisation across its middle.", "shift_of_the_top's_electron_barrier_eV": {"r²SCAN+rVV10": 0.4, "PBEsol": 0.36, "LDA": 0.38, "RPBE": 0.37, "the_methods_agree_in_sign": "yes"}}}, "polarised_upwards": {"outcome": "It stays polar, with 124% of the bulk's polarisation across its middle.", "between_the_outermost_cation_planes_A": 14.48, "barriers_at_the_bottom_and_top_eV": {"HSE06's edges on r²SCAN+rVV10's line-up": {"for_electrons": [2.28, 3.13], "for_holes": [3.46, 2.61]}, "r²SCAN+rVV10": {"for_electrons": [1.85, 2.7], "for_holes": [2.73, 1.88]}, "PBEsol": {"for_electrons": [1.6, 2.38], "for_holes": [2.42, 1.64]}, "LDA": {"for_electrons": [1.54, 2.33], "for_holes": [2.42, 1.64]}, "RPBE": {"for_electrons": [1.66, 2.46], "for_holes": [2.46, 1.67]}, "PBEsol_on_a_finer_k-mesh": {"for_electrons": [1.6, 2.38], "for_holes": [2.41, 1.63]}}, "r²SCAN+rVV10_in_the_middle": {"upward_polarisation_of_its_structure_at_no_field_uC_per_cm2": 39.7, "upward_displacement_field_uC_per_cm2": 42.5, "strain_across_the_film_percent": -0.1}, "r²SCAN+rVV10_cation_planes_from_the_bottom": {"height_A": [0.0, 2.96, 5.91, 8.86, 11.8, 14.48], "cations'_offset_above_their_layer's_anions_A": [0.18, 0.21, 0.2, 0.21, 0.19, null], "that_offset_in_the_bulk_A": [0.17, 0.17, 0.17, 0.17, 0.17, 0.17], "states_at_the_Fermi_level_per_eV_and_cation": [0.081, 0.0046, 0.00022, 0.00036, 0.0095, 0.06], "cations'_mean_Bader_charge_e": [2.58, 2.67, 2.68, 2.68, 2.67, 1.51]}, "r²SCAN+rVV10_interfaces": {"bottom": {"outermost_cations_to_the_electrode's_first_plane_A": 2.91, "that_plane's_buckling_A": 0.17, "outermost_non-metals'_heights_beyond_those_cations_A": {"O": [0.75, 0.82, 0.86, 1.0]}, "contacts_from_the_film_to_the_electrode": [{"pair": "O–Ru", "per_nm2": 11.0, "shortest_and_mean_A": [1.98, 2.17]}, {"pair": "Zr–Ru", "per_nm2": 17.7, "shortest_and_mean_A": [2.99, 3.47]}, {"pair": "Hf–Ru", "per_nm2": 15.5, "shortest_and_mean_A": [3.01, 3.43]}], "Bader_charge_of_the_electrode's_nearer_half_e_per_nm2": 1.51, "outermost_non-metals'_mean_Bader_charges_e": {"O": -1.24}, "search": "Of 192 structures relaxed on PET-MAD, no other was distinct and low enough to try in DFT."}, "top": {"outermost_cations_to_the_electrode's_first_plane_A": 2.35, "that_plane's_buckling_A": 0.05, "outermost_non-metals'_heights_beyond_those_cations_A": {"O": [0.15, 1.26]}, "contacts_from_the_film_to_the_electrode": [{"pair": "O–Ru", "per_nm2": 8.8, "shortest_and_mean_A": [1.99, 2.06]}, {"pair": "Ga–Ru", "per_nm2": 24.3, "shortest_and_mean_A": [2.57, 2.83]}], "this_face_has_reacted": "The electrode took 1 of the film's O in each cell, against 4 of its cations in a plane.", "Bader_charge_of_the_electrode's_nearer_half_e_per_nm2": 1.08, "outermost_non-metals'_mean_Bader_charges_e": {"O": -1.08}, "search": "PET-MAD relaxed 192 structures, and DFT tried 4. In J/m² over the chosen one they had 0.00, 0.03, 0.17, 0.21 in r²SCAN+rVV10, roughly, and 0.00, 0.02, 0.11, 0.12 on PET-MAD."}}, "r²SCAN+rVV10_structure": {"formula": "O46Hf10Zr10Ga4Ru42", "cell_A": [[-3.486, 6.227, 0.0], [-7.27, 0.0, 0.0], [3.098, 0.743, 30.184]], "only_these_atoms_are_printed": "those from 0.7 Å inside the outermost cations' planes to 3.7 Å outside", "atoms_x_y_z_A": "Ru -5.81 2.94 -2.97; Ru -7.84 4.69 -2.96; Ru -3.79 1.14 -2.95; Ru -6.31 0.36 -2.93; Ru -1.17 1.99 -2.90; Ru -3.26 3.83 -2.85; Ru -5.32 5.57 -2.80; O -7.81 4.46 -1.00; O -1.06 1.63 -0.86; O -5.62 1.06 -0.82; O -3.28 4.19 -0.75; O -5.46 5.34 -0.46; Hf -3.52 6.19 -0.12; Zr -5.18 3.19 -0.06; Zr -7.34 6.20 -0.02; Hf -8.94 3.23 0.19; O -3.50 2.00 0.50; O -6.51 1.97 13.84; O -5.02 5.15 14.05; Ga -3.23 4.35 14.40; Ga -6.86 4.79 14.43; Ga -4.77 1.63 14.51; Ga -1.01 1.71 14.57; O -8.55 3.69 14.63; O -5.92 0.02 15.74; Ru -6.40 1.67 16.81; Ru -1.80 0.76 16.82; Ru -3.79 2.53 16.82; Ru -7.72 6.03 16.82; Ru -8.45 3.39 16.83; Ru -5.84 4.29 16.85; Ru -3.31 5.10 16.86"}}, "polarised_downwards": {"outcome": "It stays polar, with 91% of the bulk's polarisation across its middle.", "between_the_outermost_cation_planes_A": 14.51, "barriers_at_the_bottom_and_top_eV": {"HSE06's edges on r²SCAN+rVV10's line-up": {"for_electrons": [2.45, 2.64], "for_holes": [3.22, 3.04]}, "r²SCAN+rVV10": {"for_electrons": [2.03, 2.21], "for_holes": [2.48, 2.3]}, "PBEsol": {"for_electrons": [1.75, 1.92], "for_holes": [2.2, 2.02]}, "LDA": {"for_electrons": [1.69, 1.88], "for_holes": [2.2, 2.01]}, "RPBE": {"for_electrons": [1.81, 1.99], "for_holes": [2.24, 2.06]}, "PBEsol_on_a_finer_k-mesh": {"for_electrons": [1.74, 1.91], "for_holes": [2.21, 2.03]}}, "upward_field_in_the_film_MV_per_cm": {"r²SCAN+rVV10": 1.3, "PBEsol": 1.2, "LDA": 1.3, "RPBE": 1.2}, "r²SCAN+rVV10_in_the_middle": {"upward_polarisation_of_its_structure_at_no_field_uC_per_cm2": -28.9, "upward_displacement_field_uC_per_cm2": -28.3, "strain_across_the_film_percent": 0.0}, "r²SCAN+rVV10_cation_planes_from_the_bottom": {"height_A": [0.0, 2.93, 5.88, 8.83, 11.79, 14.51], "cations'_offset_above_their_layer's_anions_A": [-0.21, -0.16, -0.16, -0.16, -0.15, null], "that_offset_in_the_bulk_A": [-0.17, -0.17, -0.17, -0.17, -0.17, -0.17], "states_at_the_Fermi_level_per_eV_and_cation": [0.12, 0.0056, 0.00032, 0.0002, 0.0042, 0.049], "nearest_phase_of_each_layer": ["polar downwards, but distorted", "polar downwards", "polar downwards", "polar downwards", "polar downwards", null], "cations'_mean_Bader_charge_e": [2.53, 2.68, 2.68, 2.68, 2.67, 1.56]}, "r²SCAN+rVV10_interfaces": {"bottom": {"outermost_cations_to_the_electrode's_first_plane_A": 2.82, "that_plane's_buckling_A": 0.15, "outermost_non-metals'_heights_beyond_those_cations_A": {"O": [-0.26, 0.67, 0.77, 0.81]}, "contacts_from_the_film_to_the_electrode": [{"pair": "O–Ru", "per_nm2": 6.6, "shortest_and_mean_A": [2.04, 2.09]}, {"pair": "Zr–Ru", "per_nm2": 17.7, "shortest_and_mean_A": [2.97, 3.42]}, {"pair": "Hf–Ru", "per_nm2": 13.3, "shortest_and_mean_A": [3.0, 3.31]}], "Bader_charge_of_the_electrode's_nearer_half_e_per_nm2": -0.65, "outermost_non-metals'_mean_Bader_charges_e": {"O": -1.27}, "search": "PET-MAD relaxed 192 structures, and DFT tried 4. In J/m² over the chosen one they had 0.00, 0.05, 0.06, 0.30 in r²SCAN+rVV10, roughly, and 0.00, 0.02, 0.09, 0.31 on PET-MAD."}, "top": {"outermost_cations_to_the_electrode's_first_plane_A": 2.74, "that_plane's_buckling_A": 0.12, "outermost_non-metals'_heights_beyond_those_cations_A": {"O": [1.36, 1.7]}, "contacts_from_the_film_to_the_electrode": [{"pair": "O–Ru", "per_nm2": 15.5, "shortest_and_mean_A": [1.97, 2.06]}, {"pair": "Ga–Ru", "per_nm2": 11.0, "shortest_and_mean_A": [2.53, 2.94]}], "the_film_is_reconstructed_here": "Its atoms under the outermost cations lie up to 1.2 Å from the bulk's sites.", "Bader_charge_of_the_electrode's_nearer_half_e_per_nm2": 3.27, "outermost_non-metals'_mean_Bader_charges_e": {"O": -1.04}, "search": "PET-MAD relaxed 192 structures, and DFT tried 4. In J/m² over the chosen one they had 0.00, 0.12, 0.04, 0.13 in r²SCAN+rVV10, roughly, and 0.00, 0.00, 0.01, 0.08 on PET-MAD."}}, "r²SCAN+rVV10_structure": {"formula": "O46Ga4Hf10Zr10Ru42", "cell_A": [[-3.486, 6.227, 0.0], [-7.27, 0.0, 0.0], [3.226, 0.765, 30.523]], "only_these_atoms_are_printed": "those from 0.7 Å inside the outermost cations' planes to 3.7 Å outside", "atoms_x_y_z_A": "Ru -8.14 2.25 -2.88; Ru -6.04 0.49 -2.86; Ru -2.84 4.00 -2.85; Ru -5.46 3.09 -2.83; Ru -3.40 1.39 -2.82; Ru -7.58 4.93 -2.79; Ru -4.78 5.90 -2.73; O -5.67 2.91 -0.81; O -7.75 4.64 -0.77; O -4.18 6.17 -0.67; Hf -5.83 4.93 -0.09; Zr -9.65 5.00 -0.06; Zr -7.48 2.02 0.00; Hf -3.99 2.04 0.15; O -2.09 2.78 0.26; O -5.69 0.80 0.56; O -1.89 0.97 13.98; O -6.73 4.36 14.15; Ga -5.48 3.02 14.31; Ga -7.43 0.36 14.37; Ga -2.09 2.90 14.62; Ga -6.92 6.11 14.74; O -6.31 1.57 15.13; O -4.13 5.67 15.87; O -4.82 3.08 16.22; Ru -6.00 1.77 17.19; Ru -3.14 2.70 17.20; Ru -8.02 3.67 17.21; Ru -3.90 0.03 17.23; Ru -9.93 5.42 17.30; Ru -5.34 4.65 17.30; Ru -1.26 0.94 17.31"}}, "notes_on_the_results": {"doubts": ["With the film polarised upwards, the top face reacted in the search and isn't abrupt, as the electrode took 1 of the film's O in each cell, against 4 of its cations in a plane."]}, "run_times": ["r²SCAN+rVV10 relaxation of the film's bulk crystal in VASP (12 atoms): 830 s on 32 vCPUs (AMD EPYC).", "r²SCAN+rVV10, PBEsol, LDA, RPBE, TASK band edges of the film's bulk crystal in VASP (12 atoms): 117 s on 32 vCPUs (AMD EPYC).", "HSE06 band edges of the film's bulk crystal in VASP (12 atoms): 3,415 s on 32 vCPUs (AMD EPYC).", "r²SCAN+rVV10 Berry phases and PBEsol optical permittivity of the film's bulk crystal in VASP (12 atoms): 938 s on 32 vCPUs (AMD EPYC).", "r²SCAN+rVV10 relaxation of an electrode's bulk crystal in VASP (2 atoms): 217 s on 16 vCPUs (AMD EPYC).", "search for an interface's structure with the learned potential PET-MAD, 4 runs (76 to 78 atoms): 348 to 644 s each on 32 vCPUs (AMD EPYC, Intel Xeon).", "first relaxation of a capacitor with the learned potential PET-MAD, 15 runs (88 to 114 atoms): 11 to 27 s each on 8 vCPUs (AMD EPYC, Intel Xeon).", "r²SCAN+rVV10 relaxation of a capacitor in VASP, with steps from PET-MAD, 15 runs (88 to 114 atoms): 1,007 to 3,854 s each on 32 vCPUs (AMD EPYC, Intel Xeon).", "r²SCAN+rVV10 single point of a capacitor in VASP, with Bader charges by critic2, 3 runs (112 to 114 atoms): 701 to 1,675 s each on 32 vCPUs (AMD EPYC, Intel Xeon).", "PBEsol, LDA, RPBE single points of a capacitor in VASP, 3 runs (112 to 114 atoms): 815 to 1,353 s each on 32 vCPUs (AMD EPYC, Intel Xeon).", "PBEsol single point of a capacitor in VASP, 3 runs (112 to 114 atoms): 779 to 1,556 s each on 32 vCPUs (AMD EPYC, Intel Xeon).", "r²SCAN+rVV10 single point of a capacitor with spin in VASP, 3 runs (112 to 114 atoms): 1,820 to 3,581 s each on 32 vCPUs (AMD EPYC, Intel Xeon).", "single points of a capacitor in VASP, with no result, 2 runs: 1,422 to 1,907 s each on 32 vCPUs (AMD EPYC, Intel Xeon).", "r²SCAN+rVV10 band edges and Berry phase of a crystal that repeats the film's middle in VASP, 3 runs (12 atoms): 71 to 107 s each on 32 vCPUs (AMD EPYC, Intel Xeon).", "TASK single point of a capacitor in VASP (114 atoms): 727 s on 32 vCPUs (Intel Xeon)."]}